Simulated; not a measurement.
{"formula": "Cu(NH3)Cl", "space_group": "I2_13", "property": "refractive index and optical absorption", "method": {"name": "r²SCAN+rVV10 by independent particles, moved to HSE06's gap, without excitons, local fields, phonons or spin–orbit coupling", "program": "dft", "known_error": "In our tests on 54 crystals with direct gaps over 1.2 eV, it missed the refractive index measured below the gap by 3% on average, while Abbe numbers were about a quarter too high, and absorption near the edge was often only half the measured."}, "notes": ["The onsets share the error of HSE06's gap. In our tests on 80 compounds of Cu or Ag, HSE06 missed the measured gap by 0.35 eV on average, and was usually too narrow.", "Coordinates of k are in the reciprocal axes of the conventional cell.", "The remaining notes are on the crystal's structure and ground state.", "r²SCAN binds monovalent Cu in halides too weakly against divalent Cu and the metal, by 0.3 to 0.5 eV for each Cu atom in our tests against measurement. So it makes the real CuCl, CuBr and CuI unstable, and halides with less Cu too stable.", "r²SCAN+rVV10 puts Cu's and Ag's filled d levels too high, so such a compound's gap is typically 0.6 to 1.1 eV too narrow, and can close."], "caution": "The crystal's structure or ground state is in some doubt; see the notes after the results.", "values": {"refractive_index_at_long_wavelengths": 1.8, "electronic_permittivity": 3.23, "refractive_index_at_589_nm": 1.84, "abbe_number": 29, "onset_of_direct_absorption_at_1_per_μm_eV": 4.83, "onset_above_band_gap_eV": 1.16, "onset_of_direct_absorption_at_10_per_μm_eV": 5.46, "direct_absorption_at_589_nm_per_μm": 0, "efficiency_of_an_ideal_solar_cell_0.5_μm_thick_by_direct_absorption_percent": 0.0}, "structure": {"cell": {"a": 8.26}, "sites": [["Cu", "8a", 0.3718, 0.3718, 0.3718], ["N", "8a", 0.2404, 0.2404, 0.2404], ["H", "24c", 0.1609, 0.3075, 0.1732], ["Cl", "8a", 0.0183, 0.0183, 0.0183]], "relaxed_in": "r²SCAN+rVV10", "starting_structure": "a measured one from the Crystallography Open Database"}, "ground_state": {"method": "r²SCAN+rVV10", "program": "dft", "energy_above_hull_meV_per_atom": 50, "magnetic_order": "none"}, "notes_on_the_results": {"notes": ["Every transition is moved up by 1.33 eV, which makes the least direct gap 4.50 eV, as in HSE06. The band gap in HSE06 is 3.66 eV, and without phonons nothing is absorbed between the two.", "The transition across r²SCAN+rVV10's least direct gap, at a point near k = (0.11, 0, 0), is forbidden or nearly so: its Kane energy 2|p|²/m is under 0.01 eV. The first transition at that point whose mean Kane energy is 1 eV or more lies 1.11 eV higher.", "Direct absorption that is under 1 per μm, but can still matter in a thick piece, begins at the least direct gap of 4.50 eV.", "Up to 12 eV, the mean ε₂, smoothed by 0.1 eV, has peaks of 4.4 at 5.8 eV, 4.0 at 6.6 eV, 4.5 at 9.1 eV and 2.8 at 11.3 eV.", "The remaining notes are on the crystal's structure and ground state.", "Its volume ends 5% smaller than in the measured structure from which it began, which is beyond the usual error."]}, "run_times": {"this_property": ["HSE06 single point with band energies (24 atoms, 32 k-points, bands at 1 k-point): 15 s on 16 vCPUs (AMD EPYC).", "r²SCAN+rVV10 single point with independent-particle optics (24 atoms, 4×4×4 k-mesh, 133 bands, k·p interpolation between the k-points): 43 s on 4 vCPUs (Intel Xeon).", "r²SCAN+rVV10 single point with independent-particle optics (24 atoms, 4×4×4 k-mesh, 1 k-point for the optics, 36 empty bands): 26 s on 4 vCPUs (Intel Xeon).", "Together these used 8.6 vCPU-minutes."]}}